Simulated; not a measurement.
{"formula": "CoPdGe2", "space_group": "Pmc2_1", "property": "Bader charges", "method": {"name": "r²SCAN, with Bader's analysis of the density", "program": "our DFT code", "known_error": "In our tests on over 100 crystals, our DFT code's and VASP's mean charges of an element differed by 0.01 e in the median, and by about 0.3 e at most, in perchlorates, where our DFT code's match a calculation with all the electrons."}, "notes": ["Sites are numbered by element in the order of the structure's list, and are given only where an element's atoms differ by 0.05 e or more.", "A Bader charge is not an oxidation state: in a salt it's usually smaller, and in an alloy it also counts how the atoms share the space.", "Our own script averages the atoms' charges, and gives any maximum of the density on a bond between two like atoms of a non-metal or metalloid to those atoms.", "Electrons between the atoms, as in an electride, count as an atom's unless the density has a maximum there.", "The remaining notes are on the crystal's structure and ground state.", "r²SCAN puts the magnetic metals Cr, Fe and Co too low in energy beside many of their compounds, so one that has been made can seem unstable, most of all where that element is among its competing phases."], "caution": "The crystal's structure or ground state is in some doubt; see the notes after the results.", "values": {"mean_charges_e": {"Co": -0.09, "Pd": -0.39, "Ge": 0.24}, "charges_of_unlike_sites_e": {"Ge1": 0.28, "Ge2": 0.2}, "mean_basin_volumes_Å3": {"Co": 11.9, "Pd": 16.8, "Ge": 14.7}}, "structure": {"cell": {"a": 3.47, "b": 6.158, "c": 5.435}, "sites": [["Co", "2a", 0, 0.0458, 0], ["Pd", "2b", 0.5, 0.4374, 0.0036], ["Ge", "2a", 0, 0.3075, 0.3179], ["Ge", "2b", 0.5, 0.1456, 0.6974]], "relaxed_in": "r²SCAN", "starting_structure": "a calculated one, made by putting other elements into a structure from the Materials Project or the Crystallography Open Database and relaxing it with the learned potential PET-OMat"}, "ground_state": {"method": "r²SCAN", "program": "our DFT code", "energy_above_hull_meV_per_atom": 10, "magnetic_order": "antiferromagnetic"}, "notes_on_the_results": {"notes": ["The remaining notes are on the crystal's structure and ground state.", "DFT often gives a metal weak moments that the real one lacks, so this one's may not be real."]}, "run_times": {"this_property": ["Our DFT code, r²SCAN single point with Bader charges, 2 runs (16 atoms, 420 k-points, spin-polarised): 94 to 98 s each on 16 vCPUs (AMD EPYC)."]}}